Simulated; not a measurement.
{"property": "migration barrier of a dopant or an impurity", "host": "Al2O3", "host_structure": "corundum", "guest": "La", "defect": "interstitial La", "charge": 3, "unpaired_electrons": 0, "choice_of_charge": "Only this charge was tried. It needn't be the stable one at a given Fermi level.", "definition": "The highest point of the lowest path that was found on which the guest can travel without end in at least one direction, counted from the defect's lowest form (a form is a relaxed local minimum), at a fixed charge and spin. As for diffusion in equilibrium, the path needn't pass through that form, though a guest that starts there has to get out of it first. The guest may take a host atom's site while that atom stays beside it (within 3.3 Å for the lowest form, unless the path has a lower one, and about 4.7 Å on the way, or 0.3 Å more in the larger cell). It leaves out the energy to form the defect, and any trapping at others.", "method": "Plane-wave PAW DFT in our DFT code, on the host's r²SCAN lattice, with the supercell fixed and all atoms free. Forms were relaxed from many starts and joined by climbing-image elastic bands, in r²SCAN at 420 eV, in 80 sites with one mean-value k-point. The search then went on from its low forms and hops in 270 sites with the Γ point. In all it took 161 relaxations and 167 bands in r²SCAN. r²SCAN's barrier is from single points on the deciding structures, at 520 eV with one mean-value k-point. HSE06's adds to each of those the change from r²SCAN to HSE06 in the 80-site cell, where both relaxed the forms and the bands. HSE06 had no search of its own. The barrier has no spin polarisation. Single points at 420 eV, with the searches' k-points, then tested the lowest form and the highest saddle against r²SCAN's triplet and, if that lay under 2.5 eV above, against a start with opposite spins. Warnings about magnetism can come from those. A charged cell has a uniform background, and no correction, which would nearly cancel in a barrier. There is no zero-point, thermal, spin–orbit or added dispersion term.", "known_errors": "Against measured barriers of interstitials, r²SCAN missed 13 in covalent semiconductors, mostly silicon, by 0.11 eV on average (at worst 0.75 too low); 5 of H, Li and He in TiO₂, SnO₂ and In₂O₃ by 0.42 eV on average (at worst 1.15 too low); and 10 loosely measured ones, most in nitrides, by 0.43 eV on average (at worst 1.15 too low). HSE06 did about as well. None was of a halogen or in HfO₂, ZrO₂ or Al₂O₃, and a measured barrier can include trapping or be along a harder direction. The search can miss a lower form or path. A second one, with other random starts and twice the effort, moved 3 of 97 barriers by over 0.1 eV. VASP, on the same structures, came within 0.02 eV of 18 r²SCAN barriers of closed-shell defects in hosts with a gap, on average, and 0.11 at worst.", "doubts": ["Some of these results are doubtful; see the notes after them."], "migration_barrier_eV": {"r2SCAN": 4.33, "HSE06": 4.25}, "r2SCAN_barrier_is_for_travel": "in all three dimensions", "directions": {"about": "These are r²SCAN's as relaxed, and those by extent count from form A. Directions and planes are in the conventional cell, and stand for their equivalents, which together may span more dimensions than one path does. All but the lowest had a lighter search, and so are upper bounds.", "r2SCAN_barriers_by_extent_of_travel_eV": {"in all three dimensions": 4.32}}, "path": {"about": "Structures and energies here are r²SCAN's as relaxed, before the final single points, and energies count from form A. A letter stands for all of a form's copies by symmetry, and a hop may be taken either way. Up to five of the lowest forms are listed, with those on the path. Other atoms than those named may lie well off their sites.", "forms": {"A": {"r2SCAN_energy_eV": 0.0, "is": "La 0.6 Å from a site of Al, with a displaced Al atom 3.1 Å from it. Nearest to the guest are 3 O at 2.09 to 2.19 Å and 3 O at 2.43 to 2.60 Å."}, "B": {"r2SCAN_energy_eV": 0.97, "is": "La 0.6 Å from a site of Al, with a displaced Al atom 3.0 Å from it. Nearest to the guest are 3 O at 2.10 to 2.19 Å and 3 O at 2.43 to 2.58 Å."}, "C": {"r2SCAN_energy_eV": 0.97, "is": "La between the sites, with a displaced Al atom 3.0 Å from it. Nearest to the guest are 3 O at 2.08 Å."}, "D": {"r2SCAN_energy_eV": 1.2, "is": "La 0.6 Å from a site of Al, with a displaced Al atom 3.0 Å from it. Nearest to the guest are 3 O at 2.06 to 2.22 Å and 1 O at 2.43 Å."}, "E": {"r2SCAN_energy_eV": 1.43, "is": "La 0.6 Å from a site of Al, with a displaced Al atom 3.2 Å from it. Nearest to the guest are 5 O at 2.03 to 2.47 Å."}, "F": {"r2SCAN_energy_eV": 3.82, "is": "La 0.8 Å from a site of Al, with a displaced Al atom 2.6 Å from it. Nearest to the guest are 3 O at 2.07 to 2.17 Å, 3 O at 2.41 to 2.54 Å and 1 Al at 2.56 Å."}}, "hops": [{"hop": 1, "between": ["C", "F"], "largest_moves": "Al by 1.8 Å, Al by 1.3 Å and La by 1.2 Å", "r2SCAN_energies_along_it_eV": [0.97, 1.43, 2.66, 2.96, 3.08, 3.62, 4.32, 3.99, 3.82], "is_the_highest": true}, {"hop": 2, "between": ["F", "F"], "largest_moves": "La by 1.5 Å", "r2SCAN_energies_along_it_eV": [3.82, 4.3, 4.1, 3.86, 3.82]}], "a_sequence_of_hops_that_repeats": [1, 2, 1], "at_the_highest_saddle": "Nearest to the guest are 6 O at 2.06 to 2.53 Å.", "r2SCAN_top_of_the_lowest_path_found_that_passes_through_A_as_relaxed_eV": 6.0}, "r2SCAN_as_relaxed_by_sites_in_the_supercell_eV": {"80": 4.7, "270": 4.33, "80, for the larger cell's form and saddle": 4.81}, "structures": {"about": "The cells are the host's r²SCAN ones. The atoms are those within 4.5 Å of the guest, in Å from it, as r²SCAN relaxed them. The saddle needn't lie beside the lowest form.", "space_group": "R-3c (167)", "conventional_cell_ang": [[4.759, 0.0, 0.0], [-2.379, 4.121, 0.0], [0.0, 0.0, 12.995]], "supercell_ang": [[-7.138, -12.364, 0.0], [-7.138, 12.364, 0.0], [0.0, -8.242, -12.995]], "lowest_form": ["La 0.00 0.00 0.00", "O 1.07 -1.78 0.27", "O 0.83 1.95 0.29", "O -2.17 0.11 0.29", "O 1.41 0.01 -1.98", "O -0.91 -1.24 -2.00", "O -1.03 1.45 -1.90", "O 1.51 0.15 2.29", "O -0.82 -1.35 2.29", "O -0.94 1.45 2.36", "Al 2.36 -1.40 -1.14", "O 2.97 -0.07 0.22", "Al 2.41 1.49 1.13", "O -1.73 -2.51 0.23", "Al -0.09 -2.84 1.14", "Al -2.57 1.47 -0.85", "Al -2.52 -1.42 -1.15", "Al -0.04 2.93 -1.11", "Al 2.36 -1.43 1.58", "Al -0.07 -0.01 -3.21", "O -1.71 2.72 0.21", "Al -2.54 1.48 1.49", "Al -0.07 0.06 3.30", "Al -2.57 -1.34 1.59", "Al 0.03 2.92 1.65", "O 1.57 -2.84 -1.95", "O -3.33 0.15 -1.92", "O 1.56 2.94 -1.94", "Al 2.29 1.42 -2.78", "Al -0.10 -2.72 -2.78", "O 1.37 -2.73 2.48", "O 1.62 2.72 2.49", "O -3.22 0.17 2.54", "O 3.16 -2.65 0.21", "O -4.00 -1.36 0.22", "O 0.58 4.20 0.22", "Al -2.46 1.44 -3.16", "O 0.64 -4.27 0.26", "O 3.25 2.85 0.26", "O 0.79 1.43 -4.05", "O 0.63 -1.46 -4.09", "O -4.11 1.54 0.21"], "highest_saddle": ["La 0.00 0.00 0.00", "O 1.15 -1.22 1.20", "O -1.77 0.61 1.02", "O -0.70 -0.95 -1.84", "O 1.00 1.82 0.92", "O 1.74 0.56 -1.60", "O -0.75 1.82 -1.59", "Al 0.12 0.51 -2.56", "O -1.50 -2.27 0.84", "Al 0.11 -2.52 1.57", "Al 0.22 0.50 2.96", "Al -2.42 1.89 -0.03", "Al -2.46 -0.88 1.70", "O 1.60 -2.23 -1.50", "Al 2.53 1.90 -0.03", "O -0.71 -1.00 2.99", "O -2.98 0.57 -1.42", "Al 2.76 -0.98 1.68", "Al -2.40 -0.97 -2.32", "O 3.42 0.45 0.76", "Al 0.09 -2.40 -2.64", "Al 2.59 -0.97 -2.29", "Al 0.14 3.22 1.62", "O 1.92 0.31 3.08", "O -0.65 1.98 3.02", "O -1.51 3.30 0.75", "O 1.78 3.08 -1.41", "O 0.96 -0.80 -3.66", "O -0.65 -3.62 -1.51", "O -1.42 0.46 -3.69", "Al 0.14 3.30 -2.24", "O 1.08 -3.80 0.87", "Al -2.28 1.90 -2.75", "O -4.00 -0.82 0.78", "O 0.86 1.84 -3.63", "O -3.18 -2.30 -1.38", "Al 2.59 1.83 -2.74", "O 3.29 -2.47 0.81", "Al -2.17 -3.65 -0.60", "O 1.78 -2.37 3.12", "O -3.07 0.30 3.06", "Al 2.41 -3.58 -0.58", "O -4.04 1.74 0.76"]}, "notes_on_the_results": {"doubts": ["r²SCAN's barrier changed by -0.49 eV from the smaller supercell to the larger, so it may not be converged in the cell's size.", "In r²SCAN a form with the displaced host atom further from the guest, or the host further rearranged, lies up to 0.6 eV below the lowest compact form. It isn't the zero here, so the barrier may be too low by that much, or the defect may break up before it travels."]}, "warnings_in_any_run_including_those_set_aside": {"cutoff_below_recommended": "The cutoff of 420 eV is below the recommended 500 eV.", "neb_end_point": "The last end point is at least 2.149 eV higher than another geometry on the same side of the energy maximum, so the barrier from this end point is underestimated."}, "run_times": ["a first look at one charge, with several r²SCAN relaxations side by side, in our DFT code (81 atoms): 54 s on 16 vCPUs (AMD EPYC).", "a stretch of the search, which is many r²SCAN relaxations and elastic bands, in our DFT code, 3 runs (81 to 271 atoms): 93 to 6,119 s each on 16 vCPUs (AMD EPYC).", "r²SCAN single point, in our DFT code, 2 runs (81 atoms): 13 s each on 16 vCPUs (AMD EPYC).", "r²SCAN single point, at the higher cutoff and on the finer mesh, in our DFT code, 4 runs (271 atoms): 40 to 49 s each on 16 vCPUs (AMD EPYC).", "relaxations in r²SCAN and then in HSE06, in our DFT code (81 atoms): 41 s on 16 vCPUs (AMD EPYC).", "elastic bands in r²SCAN and then in HSE06, with their ends' relaxations, in our DFT code, 3 runs (81 atoms): 199 to 255 s each on 16 vCPUs (AMD EPYC).", "HSE06 single point, in our DFT code (81 atoms): 28 s on 16 vCPUs (AMD EPYC).", "r²SCAN single points that test a closed shell against spin-polarised states, in our DFT code, 3 runs (81 to 271 atoms): 33 to 137 s each on 16 vCPUs (AMD EPYC)."]}